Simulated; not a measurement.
{"formula": "SbAs2", "space_group": "C2/m", "property": "electric field gradients and quadrupole couplings", "method": {"name": "r²SCAN+rVV10", "program": "dft", "known_error": "In our tests on 74 crystals, 83 quadrupole couplings of various elements lay typically 10% from the measured ones, and within 25% four times in five, though small ones can be far off."}, "notes": ["The gradients are for atoms at rest. Vzz is the tensor's principal value of largest size. A coupling is the size of eQVzz/h, for the isotope's tabulated quadrupole moment Q (Stone, IAEA, INDC(NDS)-0833, 2021). A site's number counts its element's sites in the structure's order.", "Spin–orbit coupling is left out, which can move the gradients at and beside Sb. In our tests it moved some heavy elements' by next to nothing, and Bi's in Bi₂Se₃ by over half."], "caution": "Some of these results are doubtful; see the notes after them.", "structure": {"cell": {"a": 11.931, "b": 3.426, "c": 8.688, "beta": 112.83}, "sites": [["Sb", "4i", 0.0657, 0, 0.1761], ["As", "4i", 0.1451, 0, 0.7815], ["As", "4i", 0.3875, 0, 0.431]], "relaxed_in": "r²SCAN+rVV10", "starting_structure": "a calculated one from the Alexandria database"}, "values": {"sites": {"Sb": {"Vzz_1e21_V_per_m2": -13.2, "asymmetry": 0.7, "isotope": "121Sb", "quadrupole_coupling_size_MHz": 173, "highest_NQR_line_MHz": 48.1}, "As1": {"Vzz_1e21_V_per_m2": -11.0, "asymmetry": 0.12, "Vzz_axis": "at 66° to its shortest bond (to As)", "isotope": "75As", "quadrupole_coupling_size_MHz": 82.9, "highest_NQR_line_MHz": 41.6}, "As2": {"Vzz_1e21_V_per_m2": -11.5, "asymmetry": 0.14, "Vzz_axis": "at 62° to its shortest bond (to As)", "isotope": "75As", "quadrupole_coupling_size_MHz": 86.7, "highest_NQR_line_MHz": 43.5}}}, "ground_state": {"method": "r²SCAN+rVV10", "program": "dft", "energy_above_hull_meV_per_atom": 91, "magnetic_order": "none"}, "notes_on_the_results": {"notes": ["By Löwdin's projections, As1's p orbital along the axis of Vzz holds 1.27 electrons, and the two across it 1.00 each on average; As2's p orbital along the axis of Vzz holds 1.24 electrons, and the two across it 0.98 each on average. These counts move charge from anions to cations, so they compare only between sites with like neighbours, and to about 0.03 electron. In our tests such counts followed large changes of a gradient, but not always those of about 10%.", "At Sb, a coarser mesh of k-points may change the gradient by up to a quarter, or by 0.04 × 10²¹ V/m² where it is small.", "The remaining notes are on the crystal's structure and ground state.", "Another structure of this formula, one from Alexandria in space group C2/m too but with its atoms arranged differently, lies 48 meV per atom below the crystal."]}, "run_times": {"this_property": ["r²SCAN+rVV10 single point with electric field gradients, 2 runs (6 atoms): 13 s (1,152 k-points) and 32 s (2,904 k-points) on 16 vCPUs (Intel Xeon).", "r²SCAN+rVV10 single point (6 atoms, 600 k-points): 13 s on 16 vCPUs (Intel Xeon).", "Together these used 15 vCPU-minutes."]}}